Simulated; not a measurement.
{"material": "amorphous Zn₆₃Ga₂₂Si₁₅ oxide", "nominal_atomic_percent": {"Ga": 9.73, "O": 55.75, "Si": 6.64, "Zn": 27.88}, "how_its_cells_were_made": "The learned potential PET-MAD-S 1.6 cooled 6 melts of about 102 atoms (starting temperature 2800 to 3000 K) at 61 to 65 K/ps, with its pressure corrected to DFT's, to 45% of their starting temperature, and then to 300 K in a few ps. VASP, in r²SCAN+rVV10 without spin, then relaxed each glass's atoms and volume at 0 K. Springs kept the hot anions from pairing. So fast a quench leaves more disorder than a real glass has, and the composition may really crystallise or unmix.", "cell": "Number 3 of 6. One cell's values scatter about the glass's.", "atoms_in_the_cell": {"Ga": 10, "O": 57, "Si": 7, "Zn": 28}, "structure": {"method": "A learned potential's quench, last relaxed in r²SCAN+rVV10 by our DFT code.", "cubic_cell_side_angstrom": 10.754, "positions_angstrom": {"Ga": [[0.19, 6.7, 2.12], [6.47, 2.84, 3.9], [4.76, 2.76, 6.63], [4.78, 8.95, 1.42], [9.16, 4.79, 3.69], [4.33, 3.61, 9.66], [5.2, 6.15, 10.66], [9.46, 9.82, 5.68], [10.07, 4.4, 0.34], [2.49, 3.49, 1.22]], "O": [[1.42, 10.02, 7.76], [9.4, 0.85, 5.97], [8.17, 8.77, 6.57], [6.31, 2.21, 5.58], [6.39, 0.59, 0.06], [7.42, 4.29, 3.33], [10.45, 3.44, 8.25], [9.68, 7.93, 1.5], [6.06, 4.55, 9.57], [1.64, 1.78, 1.59], [1.16, 4.1, 0.02], [3.64, 1.4, 6.21], [3.04, 9.73, 5.08], [8.73, 10.72, 1.09], [1.41, 1.62, 4.26], [6.56, 6.81, 4.68], [8.66, 9.52, 3.99], [10.02, 8.13, 8.63], [4.47, 9.16, 7.61], [10.21, 4.97, 2.13], [5.2, 7.1, 9.09], [4.26, 8.51, 3.15], [7.52, 2.78, 8.23], [5.72, 4.4, 6.97], [2.39, 4.29, 2.87], [0.76, 6.08, 6.79], [9.06, 2.92, 0.16], [3.87, 6.73, 6.75], [4.01, 7.38, 0.86], [9.51, 6.56, 4.08], [2.85, 4.36, 8.58], [4.72, 2.27, 8.47], [2.56, 7.55, 8.82], [9.91, 0.35, 8.88], [1.28, 6.98, 0.55], [0.74, 10.31, 2.74], [8.05, 5.31, 7.64], [4.63, 3.04, 3.46], [9.81, 3.92, 5.15], [6.53, 6.36, 1.16], [7.69, 8.9, 10.2], [3.92, 2.4, 0.46], [7.11, 0.06, 7.85], [0.94, 9.75, 10.37], [3.79, 4.91, 0.21], [0.21, 8.75, 5.63], [3.4, 4.08, 5.48], [4.24, 0.34, 3.1], [6.53, 9.42, 1.77], [4.41, 5.7, 3.65], [10.01, 1.79, 2.96], [3.76, 9.99, 0.34], [9.37, 5.94, 10.35], [1.66, 1.29, 9.4], [1.43, 7.26, 3.41], [6.9, 1.5, 2.7], [5.76, 9.91, 4.89]], "Si": [[6.87, 4.29, 8.15], [4.06, 7.65, 8.09], [0.76, 1.2, 2.82], [7.36, 10.1, 0.5], [3.66, 4.29, 3.88], [0.74, 10.74, 9.07], [4.34, 9.8, 4.12]], "Zn": [[8.12, 7.15, 0.57], [3.31, 1.55, 4.36], [2.55, 5.25, 6.86], [8.58, 1.86, 1.64], [7.74, 1.51, 6.66], [2.67, 0.76, 0.24], [10.4, 2.14, 5.0], [2.53, 8.52, 10.61], [5.19, 1.34, 1.57], [6.13, 1.16, 9.03], [3.11, 10.5, 6.96], [1.4, 3.12, 8.92], [9.03, 6.56, 8.57], [5.39, 6.01, 5.84], [0.9, 8.1, 7.52], [2.19, 5.75, 10.04], [10.57, 8.12, 10.48], [1.45, 9.2, 4.16], [10.02, 4.63, 6.9], [6.31, 5.99, 3.0], [9.72, 9.65, 2.35], [0.37, 6.79, 5.07], [8.58, 9.61, 8.51], [7.05, 10.47, 3.53], [3.2, 6.87, 2.63], [6.24, 9.48, 6.75], [9.26, 2.2, 9.12], [8.15, 7.7, 4.87]]}}, "density": {"method": "The volume that VASP's r²SCAN+rVV10 gave after the learned potential's quench.", "known_error": "It was 4% from the measured density (root mean square) in 45 oxide glasses and dense films.", "g_per_cm3": 4.85}, "thermal_conductivity": {"method": "Calculated by the harmonic theory of Allen and Feldman, in r²SCAN+rVV10 without spin, by our plane-wave PAW DFT code. That relaxed the cell's atoms again at its volume, to 0.003 eV/Å, and found its force constants by perturbation theory, at 500 eV and Γ. They were interpolated to 4×4×4 wavevectors, with the long-ranged forces of the Born charges. A mode's diffusivity sums its couplings to the others by the heat flux, and we gave that sum's delta function a Gaussian's standard deviation of 1 meV, which is four spacings of the lower half of the modes. The modes have Bose–Einstein statistics, and the structure is frozen at every temperature. Anharmonicity, the long free paths of sound waves, any electrons' heat and a film's interfaces are left out.", "known_error": "It usually reads low, and it failed its check on films. For about 55 bulk oxide glasses at room temperature, it gave a median 0.8 of the measured value, and 0.65 to 1.1 for eight in ten. About a quarter of those were measured as diffusivities, which we multiplied by our own heat capacities. For 19 oxide and nitride films the median was 0.8 too, but that range was 0.5 to 1.6, and it predicted the changes between one laboratory's films no better than assuming none. In–Zn and In–Ga–Zn oxides read 0.45 to 0.75, and no oxide of Hf or Zr could be checked. Other temperatures are nearly unchecked, and the cold values can be much lower still, as Si₃N₄'s was at 100 K.", "at_300_k_w_per_m_k": 0.684, "along_x_y_and_z_at_300_k_w_per_m_k": [0.656, 0.707, 0.69], "by_temperature_w_per_m_k": {"100 K": 0.424, "150 K": 0.534, "200 K": 0.604, "250 K": 0.651, "300 K": 0.684, "400 K": 0.726, "500 K": 0.75, "600 K": 0.764}}, "dielectric_response": {"method": "Perturbation theory in r²SCAN+rVV10 by our DFT code, on a shifted 2×2×2 mesh, with the ions' part from the harmonic modes at Γ. One soft mode can dominate that part in a cell.", "known_error": "These weren't themselves checked against measurements. In 356 oxide cells both constants were a median 2% above those of a method in VASP, whose static constant erred by about 25% against measured oxides. That one was 1.6 to 1.8 times too high for five of nine films with much La or Zr, and only 0.4 to 0.6 of the four highest measured constants, those of Nb₂O₅, SrTa₂O₆, LaLuO₃ and a bismuth borate.", "electronic_dielectric_constant": 3.46, "static_dielectric_constant": 10.9, "mean_born_charges_e": {"Ga": 2.86, "O": -1.91, "Si": 3.11, "Zn": 2.09}}, "run_times": ["r²SCAN+rVV10 relaxation, perturbation theory with a field and Allen–Feldman sums in our DFT code (102 atoms): 543 s on 16 vCPUs (AMD EPYC)."]}